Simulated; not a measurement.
{"formula": "Li2Ni(PO4)F", "space_group": "Pnma", "property": "Bader charges", "method": {"name": "r²SCAN+U (U = 2.4 eV on Ni), with Bader's analysis of the density", "program": "our DFT code", "known_error": "In our tests on over 100 crystals, our DFT code's and VASP's mean charges of an element differed by 0.01 e in the median, and by about 0.3 e at most, in perchlorates, where our DFT code's match a calculation with all the electrons."}, "notes": ["Sites are numbered by element in the order of the structure's list, and are given only where an element's atoms differ by 0.05 e or more.", "A Bader charge is not an oxidation state: in a salt it's usually smaller, and in an alloy it also counts how the atoms share the space.", "Our own script averages the atoms' charges, and gives any maximum of the density on a bond between two like atoms of a non-metal or metalloid to those atoms.", "The remaining notes are on the crystal's structure and ground state.", "In our tests on oxides of divalent Mn or Ni, the gap in r²SCAN with a U was mostly too narrow, by up to 1.8 eV.", "r²SCAN+U can choose the wrong magnetic order, or give one to a crystal that really has none."], "caution": "The crystal's structure or ground state is in some doubt; see the notes after the results.", "values": {"mean_charges_e": {"Li": 0.91, "Ni": 1.41, "P": 3.88, "O": -1.57, "F": -0.83}, "charges_of_unlike_sites_e": {"O1": -1.63, "O2": -1.63, "O3": -1.52, "O4": -1.53, "O5": -1.57, "O6": -1.57}, "mean_basin_volumes_Å3": {"Li": 3.2, "Ni": 8.8, "P": 2.7, "O": 14.4, "F": 13.1}}, "structure": {"cell": {"a": 10.437, "b": 6.281, "c": 10.816}, "sites": [["Li", "4c", 0.0266, 0.25, 0.2273], ["Li", "4c", 0.2717, 0.25, 0.9185], ["Li", "8d", 0.2384, 0.0051, 0.1675], ["Ni", "4a", 0, 0, 0], ["Ni", "4b", 0, 0, 0.5], ["P", "4c", 0.0219, 0.25, 0.7561], ["P", "4c", 0.2435, 0.25, 0.4216], ["O", "4c", 0.1693, 0.25, 0.7573], ["O", "4c", 0.2159, 0.25, 0.2829], ["O", "4c", 0.3898, 0.25, 0.4441], ["O", "4c", 0.4723, 0.25, 0.8791], ["O", "8d", 0.0357, 0.5523, 0.1804], ["O", "8d", 0.1902, 0.0491, 0.4862], ["F", "4c", 0.128, 0.25, 0.0252], ["F", "4c", 0.4521, 0.25, 0.1173]], "relaxed_in": "r²SCAN+U (U = 2.4 eV on Ni)", "starting_structure": "a calculated one from the Materials Project"}, "ground_state": {"method": "r²SCAN+U", "program": "our DFT code", "energy_above_hull_meV_per_atom": 0, "magnetic_order": "ferrimagnetic"}, "notes_on_the_results": {"notes": ["The remaining notes are on the crystal's structure and ground state.", "Learned potentials relaxed some other structures of this formula and put them higher, and DFT didn't calculate them, so one may still be lower.", "Its opposed Ni moments are equal, as in an antiferromagnet, and it counts as ferrimagnetic only because no symmetry relates their sites."]}, "run_times": {"this_property": ["Our DFT code, r²SCAN+U single point with Bader charges (72 atoms, 54 k-points, spin-polarised): 2.3 min on 16 vCPUs (Intel Xeon)."]}}